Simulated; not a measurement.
{"material": "amorphous Fe₆₂B₂₉C₉", "nominal_atomic_percent": {"B": 29.0, "C": 9.0, "Fe": 62.0}, "how_its_cells_were_made": "The learned potential PET-OMat-S 1.0 cooled 4 melts of about 100 atoms (starting temperature 2200 to 2400 K) at 60 to 66 K/ps, with its pressure corrected to DFT's, to 45% of their starting temperature, and then to 300 K in a few ps. VASP, in r²SCAN at one k-point, with collinear spin from a ferromagnetic start, then relaxed each glass's atoms and volume at 0 K. So fast a quench leaves more disorder than a real glass has, and the composition may really crystallise or unmix.", "cell": "Number 3 of 4. One cell's values scatter about the glass's.", "atoms_in_the_cell": {"B": 28, "C": 9, "Fe": 60}, "structure": {"method": "A learned potential's quench, relaxed in r²SCAN by VASP.", "cubic_cell_side_angstrom": 9.636, "positions_angstrom": {"B": [[4.38, 8.05, 3.1], [3.97, 7.15, 8.97], [7.84, 2.52, 2.46], [2.44, 7.07, 6.82], [9.12, 1.1, 2.34], [2.75, 4.58, 2.51], [6.16, 8.36, 2.99], [4.61, 4.58, 6.93], [6.99, 4.01, 3.32], [3.49, 4.59, 4.05], [2.82, 1.63, 7.24], [5.89, 8.96, 1.29], [5.86, 1.5, 8.13], [8.66, 5.88, 1.29], [8.8, 2.48, 5.76], [7.29, 3.25, 6.36], [1.37, 3.49, 2.47], [1.8, 9.49, 5.12], [9.1, 6.22, 4.5], [1.82, 7.44, 1.51], [8.82, 4.37, 0.19], [7.31, 6.16, 5.1], [5.29, 3.26, 0.62], [1.82, 1.34, 4.13], [0.17, 7.12, 0.68], [6.82, 2.18, 0.92], [0.6, 3.52, 5.7], [0.78, 7.39, 7.28]], "C": [[3.63, 8.71, 8.71], [5.07, 1.73, 4.25], [8.73, 9.12, 2.5], [3.23, 0.83, 1.66], [5.25, 8.4, 6.01], [1.97, 4.71, 9.45], [1.21, 2.03, 0.13], [8.38, 9.6, 7.76], [7.0, 6.9, 7.74]], "Fe": [[6.98, 8.53, 6.8], [5.53, 7.05, 4.46], [7.77, 7.89, 1.37], [0.17, 7.25, 2.82], [0.46, 9.16, 1.03], [2.72, 0.85, 9.32], [4.6, 0.17, 7.37], [2.39, 9.02, 3.1], [5.9, 8.01, 9.07], [7.52, 5.89, 9.19], [7.04, 4.24, 1.24], [6.67, 5.09, 6.96], [5.31, 2.5, 6.24], [8.37, 4.42, 5.03], [8.62, 6.55, 6.61], [5.67, 2.56, 2.61], [3.5, 1.12, 5.28], [8.97, 3.79, 7.56], [1.05, 5.36, 6.42], [1.5, 1.57, 1.92], [3.43, 5.84, 5.56], [2.87, 3.5, 5.99], [1.87, 7.78, 9.05], [3.22, 5.92, 0.8], [7.15, 2.25, 4.49], [8.93, 2.29, 0.59], [5.05, 1.11, 0.44], [4.96, 6.81, 7.12], [5.15, 5.11, 9.18], [4.87, 4.71, 2.39], [2.22, 9.16, 7.11], [7.33, 0.44, 9.33], [1.3, 4.89, 4.11], [3.54, 8.26, 5.23], [0.04, 2.5, 3.85], [4.63, 0.39, 2.86], [2.95, 6.61, 3.15], [1.05, 1.6, 6.08], [0.2, 0.06, 3.93], [4.21, 2.86, 8.33], [1.11, 5.34, 1.46], [9.46, 9.07, 6.26], [1.61, 3.18, 8.24], [6.04, 0.11, 4.89], [5.57, 4.61, 4.85], [6.91, 3.19, 8.63], [3.0, 5.39, 8.02], [5.45, 6.82, 1.49], [3.67, 8.5, 1.09], [8.81, 7.98, 8.63], [7.29, 6.06, 3.06], [7.98, 8.13, 4.35], [7.11, 0.55, 2.37], [9.0, 4.37, 2.64], [0.39, 0.77, 8.43], [3.01, 3.35, 0.8], [0.43, 5.66, 8.75], [3.32, 2.64, 3.37], [7.46, 1.28, 6.84], [1.16, 7.43, 5.08]]}}, "density": {"method": "The volume that VASP's r²SCAN gave after the learned potential's quench.", "known_error": "Against 31 measured amorphous metals it was 3% high on average, and its root-mean-square error in a change was 9%.", "g_per_cm3": 6.98}}